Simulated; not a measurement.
{"formula": "MgCd2Te3", "space_group": "Cc", "property": "self-trapping of a carrier as a small polaron", "of": {"carrier": "hole"}, "method": {"name": "r²SCAN+rVV10 supercell at one k-point, searched from several distortions in PBEsol, with the carrier's self-interaction avoided by taking its energy from an orbital of the distorted, neutral cell and its forces from a run with a twentieth of it", "program": "VASP 6.6.1, with our DFT code for the permittivities", "known_error": "In 34 cases in oxides and halides, of which only three were free holes, it agreed with measurement on whether a carrier traps itself."}, "notes": ["A starting distortion around a single atom was calculated for Te, and for no other element.", "Only a few of the crystal's bonds and sites were distorted, so a trap elsewhere isn't ruled out.", "The values leave out spin–orbit coupling.", "The remaining notes are on the crystal's structure and ground state.", "The gap in r²SCAN+rVV10 is typically 20 to 30% too narrow, by our tests.", "With spin–orbit coupling a gap in r²SCAN+rVV10 is usually too narrow, so it needn't be nearer the real one than the gap without."], "structure": {"cell": {"a": 7.946, "b": 13.766, "c": 7.953, "beta": 109.47}, "sites": [["Mg", "4a", 0, 0.0829, 0], ["Cd", "4a", 0.0007, 0.2493, 0.5018], ["Cd", "4a", 0.0013, 0.4166, 0.0012], ["Te", "4a", 0.3715, 0.0836, 0.1244], ["Te", "4a", 0.3776, 0.2522, 0.6251], ["Te", "4a", 0.3784, 0.4189, 0.1291]], "relaxed_in": "r²SCAN+rVV10", "starting_structure": "a calculated one from the Alexandria database"}, "values": {"trapping_energy_eV": 0.0}, "ground_state": {"method": "r²SCAN+rVV10", "program": "our DFT code", "energy_above_hull_meV_per_atom": 2, "magnetic_order": "none"}, "notes_on_the_results": {"notes": ["The supercell has 48 atoms, and its images lie 12.1 Å apart. In that cell, at one mean-value k-point, away from Γ, VASP relaxed five starting distortions with PBEsol, in which none bound the hole, and then the likeliest of them with r²SCAN+rVV10. In r²SCAN+rVV10, at that k-point, the undistorted cell's highest filled orbital is 86% on Te and 13% on Cd, counting only what lies within spheres about the atoms.", "No self-trapped hole was found. From the likeliest starting structure it spread too far to count as localised in both functionals, even when the forces that it exerts on the atoms were artificially increased. So the trapping energy is given as 0. A large polaron, wider than the cell, isn't ruled out."]}, "run_times": {"this_property": ["Our DFT code, r²SCAN single point, 2 runs (12 atoms): 16 s (3×3×3 k-mesh) and 43 s (96 k-points) on 4 vCPUs (Intel Xeon 6975P-C).", "Our DFT code, r²SCAN single point with band energies, 2 runs (12 atoms, 3×3×3 k-mesh): 18 s (bands at 5 k-points) and 40 s (bands at 80 k-points) on 4 vCPUs.", "Our DFT code, r²SCAN DFPT Γ-point phonons, permittivity and Born charges with their ground state (12 atoms, 36 k-points, 180-point k-mesh for the density and further k-points of its own for the field's response): 11 s on one H100 GPU."]}}